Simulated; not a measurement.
{"formula": "ZnAu2F8", "space_group": "P4/mcc", "property": "effective masses", "method": {"name": "r²SCAN without spin–orbit coupling or phonons, as the bare bands' conductivity masses, averaged over each edge's carriers at 300 K", "program": "The DFT code and BoltzTraP2 26.3.1", "known_error": "We have no test on the edges of a gap that may lie between d levels, whose masses depend strongly on the functional."}, "notes": ["A carrier's mass is the harmonic mean over directions.", "The distance to the next band is the least at one k-point, among the states within 0.1 eV of the edge.", "Spin–orbit coupling on its heavy atoms can change the masses markedly.", "Spin–orbit coupling splits a degenerate valence top, and can make the holes' density-of-states mass lighter.", "The remaining notes are on the crystal's structure and ground state.", "In our tests on compounds of Rh, Ir, Pd, Pt or Au with oxygen or a halogen, the gap in r²SCAN was typically 30 to 50% narrower than HSE06's, which may itself be too wide."], "caution": "Some of these results are doubtful; see the notes after them.", "structure": {"cell": {"a": 5.623, "c": 9.868}, "sites": [["Zn", "2a", 0, 0, 0.25], ["Au", "4e", 0, 0.5, 0], ["F", "16n", 0.1415, 0.2954, 0.1359]], "relaxed_in": "r²SCAN", "starting_structure": "a guess, made by putting other elements into another crystal's structure, and relaxing or resizing it with learned potentials"}, "values": {"electron_mass_mₑ": 1.4, "electron_masses_by_direction_mₑ": {"in the ab plane": 2.2, "along c": 0.82}, "electron_density_of_states_mass_mₑ": 1.5, "effective_density_of_conduction_states_at_300_K_per_cm3": 4.6e+19, "conduction_bottom_at": "M", "distance_to_the_next_conduction_band_eV": 0.41, "hole_mass_mₑ": 2.6, "hole_masses_by_direction_mₑ": {"in the ab plane": 2.8, "along c": 2.3}, "hole_density_of_states_mass_mₑ": 4.3, "effective_density_of_valence_states_at_300_K_per_cm3": 2.2e+20, "valence_top_at": "M", "distance_to_the_next_valence_band_eV": 0.0}, "ground_state": {"method": "r²SCAN", "program": "dft", "energy_above_hull_meV_per_atom": 24, "magnetic_order": "none"}, "notes_on_the_results": {"notes": ["Two bands meet at the valence top, to within 5 meV.", "The gap of these bands, 2.15 eV, is well under HSE06's with spin–orbit coupling, 3.69, so their edges may be other states than the real ones, or have other shapes.", "The remaining notes are on the crystal's structure and ground state.", "The crystal lies 24 meV per atom above another structure of this formula, a measured one (COD 1510406) in space group P2_1/c."]}, "run_times": {"this_property": ["r²SCAN single point with band energies, 5 runs (22 atoms, 36 k-points): from 7 s (bands at 30 k-points) to 33 s (bands at 320 k-points) on 16 vCPUs (AMD EPYC), summing to 89 s.", "r²SCAN single point with band energies, 2 runs (22 atoms, 36 k-points): 8 s (bands at 1 k-point) and 9 s (bands at 3 k-points) on 4 vCPUs (Intel Xeon).", "BoltzTraP2, band interpolation and Boltzmann transport (22 atoms, 10 bands, 280 irreducible k-points): 12 s on 4 vCPUs (AMD EPYC).", "Together these used 26 vCPU-minutes."]}}